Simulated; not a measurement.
{"formula": "NaOH", "space_group": "Cmcm", "property": "lattice thermal conductivity", "of": {"temperature_K": 300}, "method": {"name": "harmonic phonons by finite displacements in r²SCAN+rVV10", "program": "Our DFT code for the forces and phonopy 4.13 for the interpolation, with our own scripts for the force constants and sums", "known_error": "In our tests of r²SCAN, 11 of 136 crystals with a measured structure had an imaginary mode, and in 7 crystals whose lowest mode was at 20i to 73i cm⁻¹, VASP's lay within 9 cm⁻¹ of it."}, "notes": ["Wavevectors q are in the reciprocal axes of the conventional cell.", "The remaining notes are on the crystal's structure and ground state.", "A real form can lie above another if it is made at high pressure or temperature. DFT can also misrank two forms, as r²SCAN puts rutile above anatase, and hcp Co above bcc.", "The gap in r²SCAN+rVV10 is typically 20 to 30% too narrow, by our tests."], "caution": "Some of these results are doubtful; see the notes after them.", "values": {"conductivity_W_per_m_K": null}, "structure": {"cell": {"a": 3.368, "b": 10.839, "c": 3.357}, "sites": [["Na", "4c", 0, 0.1597, 0.25], ["O", "4c", 0, 0.3697, 0.25], ["H", "4c", 0, 0.4585, 0.25]], "relaxed_in": "r²SCAN+rVV10", "starting_structure": "a calculated one from the Materials Project"}, "ground_state": {"method": "r²SCAN+rVV10", "program": "our DFT code", "energy_above_hull_meV_per_atom": 12, "magnetic_order": "none"}, "notes_on_the_results": {"notes": ["No conductivity was calculated, since the Boltzmann equation needs every phonon to be real.", "There are imaginary modes at 7 of the 19 wavevectors that were calculated. The lowest calculated mode is 329i cm⁻¹ at q = (1/2, 1/2, 0). It has 87% of its kinetic energy on H and 13% on O, and moves the atoms mostly along c. H moves furthest. So the crystal would distort at 0 K, unless zero-point motion prevents it. Heat can make such a structure stable, which harmonic phonons can't show.", "The remaining notes are on the crystal's structure and ground state.", "The crystal lies 12 meV per atom above another structure of this formula, one from the Materials Project in space group Pbcm."]}, "run_times": {"this_property": ["Our DFT code, r²SCAN+rVV10 single point, 27 runs: from 4 s (6 atoms, 192 k-points) to 11 s (12 atoms, 96 k-points) on 4 vCPUs (AMD EPYC), summing to 3.6 min.", "Our DFT code, r²SCAN+rVV10 single point, 70 runs: from 4 s (24 atoms, 48 k-points) to 18 s (48 atoms, 24 k-points) on 16 vCPUs, summing to 11 min.", "Our DFT code, r²SCAN DFPT permittivity and Born charges with their ground state (6 atoms, 189 k-points, further k-points of its own for the field's response): 6 s on 4 vCPUs (AMD EPYC).", "phonopy, phonon spectrum and thermal properties from given force constants (6 atoms): 3 s on 4 vCPUs (Intel Xeon).", "phonopy, phonon density of states from given force constants (6 atoms): 3 s on 4 vCPUs (Intel Xeon).", "Together these used 3.1 vCPU-hours."]}}